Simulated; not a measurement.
{"formula": "Ca3Y3AgTe8", "space_group": "R-3m", "property": "orbital make-up of the electronic states", "method": {"name": "r²SCAN+rVV10, with Löwdin's projections of the states", "program": "our DFT code", "known_error": "In our tests on 61 crystals, our DFT code and VASP agreed within 0.05 eV on a centre and 1 point on a share nine times in ten, but another choice of orbitals often changes a share by 10 to 60% of itself, and typically moves a centre by 0.1 eV, or by 0.3 for an early metal's d and 0.7 for a metal's p."}, "notes": ["Our DFT code projects the states on free atoms' orbitals, made orthogonal by Löwdin's method, and our own script averages over energy, so counts and shares are approximate.", "A shell's centre is the mean energy of the middle 80% of its filled states, over all its element's atoms, and its marks are the means around their 10% and 90% points. Its count includes its share of the bonds, so a formally empty shell has one too.", "Energies are from the valence-band top, and states are counted down to −12 eV, or −17 for Y 4d, Te 5s and Te 5p. A shell may have gaps between its marks, so its centre is a mean and needn't be a level. Weight in a distant band can pull a mark far out, and the centre too.", "The shares of the highest filled and the lowest empty state are means over any states that are degenerate with them. Those within 0.3 eV can differ, since a flatter band nearby can outweigh that state.", "The rest of the states lies in shells that aren't named, such as most elements' outer s, or in no orbital, as between the atoms. Most metals' empty p shells aren't projected on, so their neighbours' counts and shares take in part of that weight.", "The empty d shell of Ca is projected on for the shares, and not for the counts.", "The d shells of Ca and Y are wide enough to take in part of the neighbours' states, so their weight in the filled states can be too high.", "These states are calculated without spin–orbit coupling, which would split Te 5p.", "The remaining notes are on the crystal's structure and ground state.", "r²SCAN+rVV10 puts Cu's and Ag's filled d levels too high, so such a compound's gap is typically 0.6 to 1.1 eV too narrow, and can close."], "structure": {"cell": {"a": 8.76, "c": 21.664}, "sites": [["Ag", "3a", 0, 0, 0], ["Ca", "9d", 0.5, 0, 0.5], ["Y", "9e", 0.5, 0, 0], ["Te", "6c", 0, 0, 0.2517], ["Te", "18h", 0.164, 0.836, 0.5858]], "relaxed_in": "r²SCAN+rVV10", "starting_structure": "a calculated one from the Alexandria database"}, "values": {"filled_shells": {"Ag 4d": {"electrons_per_atom": 9.9, "centre_eV": -3.53, "lower_mark_eV": -4.0, "upper_mark_eV": -2.2}, "Y 4d": {"electrons_per_atom": 1.9, "centre_eV": null, "lower_mark_eV": null, "upper_mark_eV": -1.9}, "Te 5s": {"electrons_per_atom": 1.8, "centre_eV": -11.27, "lower_mark_eV": -12.4, "upper_mark_eV": -10.5}, "Te 5p": {"electrons_per_atom": 4.9, "centre_eV": -2.94, "lower_mark_eV": -4.5, "upper_mark_eV": -1.1}}, "shares_within_0.3_eV_of_the_valence_band_top_percent": {"Te 5p": 80, "Ag 4d": 13, "Y 4d": 4, "Ca 3d": 2, "the rest": 1}, "shares_within_0.3_eV_of_the_conduction_band_bottom_percent": {"Y 4d": 63, "Ca 3d": 26, "Te 5p": 5, "the rest": 5}, "shares_of_the_highest_filled_state_percent": {"Te 5p": 86, "Ag 4d": 12, "the rest": 1}, "shares_of_the_lowest_empty_state_percent": {"Y 4d": 62, "Ca 3d": 30, "Te 5p": 1, "Ag 4d": 1, "the rest": 6}}, "ground_state": {"method": "r²SCAN+rVV10", "program": "our DFT code", "energy_above_hull_meV_per_atom": 98, "magnetic_order": "none"}, "notes_on_the_results": {"notes": ["Part of Y 4d lies far down, among the s bands, which pull its lower mark down to −9.8 eV, and can pull its centre too, which comes out at −3.71 eV, so neither is given as a value."]}, "run_times": {"this_property": ["Our DFT code, r²SCAN+rVV10 single point with density of states, 2 runs (15 atoms, 5×5×5 k-mesh, 8×8×8 k-mesh for the density of states): 36 to 39 s each on 16 vCPUs (AMD EPYC).", "Of these, the runs added for the analysis of the shells (methods run: r²SCAN+rVV10) used 9.6 vCPU-minutes.", "Of these, the runs added for the analysis of the band edges (methods run: r²SCAN+rVV10) used 10 vCPU-minutes.", "A calculation may also rest on runs that weren't added for it."]}}